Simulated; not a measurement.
{"formula": "RuIrSb6", "space_group": "C2/m", "property": "Mössbauer parameters", "of": {"nucleus": "121Sb"}, "method": {"name": "r²SCAN+rVV10", "program": "dft", "known_error": "In our tests its isomer shifts missed 16 measured ones by 0.5 mm/s on average, and its quadrupole couplings missed 83 measured ones of various elements, three of them Sb's, by 10% in the median."}, "notes": ["The parameters are for atoms at rest. Velocities are for the γ ray of 37.13 keV. The coupling is eQVzz, for the ground level's tabulated quadrupole moment Q of −543 mb (Stone, IAEA, INDC(NDS)-0833, 2021). A site's number counts its element's sites in the structure's order.", "The isomer shift is against InSb, from the density at the nucleus by a straight line that is fitted to the measured shifts of 16 sites. In our tests that line put InSb itself at +0.47 mm/s, and not at zero. How well it ranks similar crystals hasn't been tested.", "Spin–orbit coupling is left out, which can move the gradients at and beside Ir and Sb. In our tests it moved some heavy elements' by next to nothing, and Bi's in Bi₂Se₃ by over half.", "Where the asymmetry is near 1, the signs and Vzz's axis say little."], "structure": {"cell": {"a": 13.116, "b": 9.285, "c": 9.287, "beta": 134.86}, "sites": [["Ru", "4e", 0.25, 0.25, 0], ["Ir", "4f", 0.25, 0.25, 0.5], ["Sb", "4i", 0.1584, 0, 0.5046], ["Sb", "4i", 0.1605, 0, 0.8166], ["Sb", "8j", 0.0019, 0.3452, 0.6613], ["Sb", "8j", 0.1546, 0.1598, 0.1532]], "relaxed_in": "r²SCAN+rVV10", "starting_structure": "a calculated one from the Alexandria database"}, "values": {"sites": {"Sb1": {"isomer_shift_mm_per_s": -0.24, "quadrupole_coupling_mm_per_s": 5.89, "Vzz_1e21_V_per_m2": -13.4, "asymmetry": 0.82, "Vzz_axis": "along b"}, "Sb2": {"isomer_shift_mm_per_s": -0.38, "quadrupole_coupling_mm_per_s": 9.37, "Vzz_1e21_V_per_m2": -21.4, "asymmetry": 0.4, "Vzz_axis": "along b"}, "Sb3": {"isomer_shift_mm_per_s": -0.3, "quadrupole_coupling_mm_per_s": 7.73, "Vzz_1e21_V_per_m2": -17.6, "asymmetry": 0.52, "Vzz_axis": "at 18° to its shortest bond (to Ru)"}, "Sb4": {"isomer_shift_mm_per_s": -0.31, "quadrupole_coupling_mm_per_s": 7.73, "Vzz_1e21_V_per_m2": -17.6, "asymmetry": 0.52, "Vzz_axis": "at 19° to its shortest bond (to Ru)"}}, "mean_isomer_shift_mm_per_s": -0.3}, "ground_state": {"method": "r²SCAN+rVV10", "program": "dft", "energy_above_hull_meV_per_atom": 43, "magnetic_order": "none"}, "notes_on_the_results": {"notes": ["By Löwdin's projections, Sb2's valence shell holds 1.66 s and 3.21 p electrons, of which the p orbital along the axis of Vzz holds 1.17 electrons, and the two across it 1.02 each on average; Sb3's valence shell holds 1.67 s and 3.23 p electrons, of which the p orbital along the axis of Vzz holds 1.17 electrons, and the two across it 1.03 each on average; Sb4's valence shell holds 1.67 s and 3.23 p electrons, of which the p orbital along the axis of Vzz holds 1.17 electrons, and the two across it 1.03 each on average. These counts move charge from anions to cations, so they compare only between sites with like neighbours, and to about 0.03 electron. In our tests an imbalance of under 0.2 electron followed the gradient poorly. In a few test crystals an s electron was worth about −19 mm/s of shift, and a p electron +1."]}, "run_times": {"this_property": ["r²SCAN+rVV10 single point with electric field gradients, 2 runs (16 atoms): 24 s (6×6×6 k-mesh) and 39 s (500 k-points) on 16 vCPUs (AMD EPYC).", "r²SCAN+rVV10 single point (16 atoms, 6×6×6 k-mesh): 57 s on 16 vCPUs (Intel Xeon).", "Together these used 32 vCPU-minutes."]}}